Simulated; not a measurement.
{"formula": "ZrRuP", "space_group": "P-62m", "property": "plasma frequency and Fermi velocity", "method": {"name": "r²SCAN", "program": "The DFT code and BoltzTraP2 26.3.1", "known_error": "In our tests on 28 metals, its plasma frequencies missed the measured ones by 13% in the median and were mostly too high, most of all in the magnets Fe and FeSn, at 1.7 and 2.6 times the measured."}, "notes": ["BoltzTraP2 interpolated the bands from 792 irreducible k-points. The sums over the Fermi surface are at 300 K, without spin–orbit coupling. The plasma frequency is Drude's, unscreened. All electrons are taken to have one mean free path λ, which isn't calculated. Correlations that make electrons heavier are left out.", "The remaining notes are on the crystal's structure and ground state.", "A real form can lie above another if it is made at high pressure or temperature. DFT can also misrank two forms, as r²SCAN puts rutile above anatase, and hcp Co above bcc."], "caution": "The crystal's structure or ground state is in some doubt; see the notes after the results.", "values": {"plasma_frequency_eV": 2.91, "rms_fermi_velocity_1e5_m_per_s": 2.42, "resistivity_times_mean_free_path_1e-16_ohm_m2": 15.7, "lowest_plasma_frequency_eV": 1.95, "highest_plasma_frequency_eV": 4.22, "resistivity_times_mean_free_path_along_best_axis_1e-16_ohm_m2": 7.65, "resistivity_times_mean_free_path_along_worst_axis_1e-16_ohm_m2": 33.3}, "structure": {"cell": {"a": 6.443, "c": 3.811}, "sites": [["Zr", "3f", 0.4165, 0, 0], ["Ru", "3g", 0.7552, 0, 0.5], ["P", "1a", 0, 0, 0], ["P", "2d", "1/3", "2/3", 0.5]], "relaxed_in": "r²SCAN", "starting_structure": "a calculated one from the Materials Project"}, "ground_state": {"method": "r²SCAN", "program": "dft", "energy_above_hull_meV_per_atom": 17, "magnetic_order": "none"}, "notes_on_the_results": {"notes": ["The plasma frequency is 1.95 eV in the ab plane and 4.22 along c, with a root mean square of 2.91. On their own k-mesh, these sums have 0.84 states per eV and atom at the Fermi level.", "The resistivity times λ is 33.3 × 10⁻¹⁶ Ω m² in the ab plane and 7.65 along c, with a harmonic mean of 15.7.", "The remaining notes are on the crystal's structure and ground state.", "The crystal lies 17 meV per atom above another structure of this formula, one from the Materials Project in space group Pnma."]}, "run_times": {"this_property": ["r²SCAN single point with band energies, 2 runs (9 atoms, 360 k-points): 20 s (bands at 56 k-points) and 25 s (bands at 126 k-points) on 4 vCPUs (AMD EPYC).", "r²SCAN single point with band energies, 5 runs (9 atoms, 360 k-points): from 14 s (bands at 320 k-points) to 22 s (bands at 792 k-points) on 16 vCPUs (AMD EPYC), summing to 81 s.", "BoltzTraP2, band interpolation and Boltzmann transport, 4 runs (9 atoms): from 3 s (5 bands, 56 irreducible k-points) to 7 s (6 bands, 792 irreducible k-points) on 4 vCPUs (Intel Xeon), summing to 17 s.", "Together these used 26 vCPU-minutes."]}}